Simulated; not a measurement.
{"formula": "Sr2Ca3Bi2Cu4O12", "space_group": "I4/mmm", "property": "relaxed structure and formation energy", "method": {"name": "r²SCAN+rVV10", "program": "dft", "known_error": "On layered crystals in our tests, it missed measured formation enthalpies by 0.08 eV per atom and volumes by 1.9% on average. Its competing phases and elements may have used any of our builds. Put on one zero, their energies agreed within 0.13 meV per atom in nine of ten, but about one magnetic run in fifty ended in another state."}, "notes": ["The values with spin–orbit coupling rest on a further run, with no atom moved and the spins started along c. All the others leave it out. In our tests on four compounds of Pb, formation energies lay 0.12 eV per atom below measured enthalpies on average without the coupling, and 0.03 below with it.", "The hull is built from a list of measured and predicted phases of these elements, in the same method. Most of those were relaxed by a learned potential and then loosely by DFT, which in a few left the potential's cell as it was.", "In our tests the cohesive energies of 22 transition metals missed by 0.4 eV per atom on average, and a compound carries its elements' errors in proportion.", "Without spin–orbit coupling, which lowers free atoms of Tl, Pb, Bi and Po, the cohesive energy is too high.", "The states at the Fermi level are averaged over about 0.1 eV.", "A label such as Ca1 counts that element's sites, in the structure's order.", "Our list of phases has no other structure of this formula, so none was compared.", "r²SCAN binds monovalent Cu in oxides too weakly against divalent Cu and the metal, by about 0.1 eV for each Cu atom in our test against measurement. So it makes Cu₂O unstable against CuO and Cu, though the real one is stable.", "Without a U, r²SCAN+rVV10 can turn an insulating oxide or halide with moments into a metal.", "r²SCAN+rVV10 can give a metal moments that are too large, or that the real one lacks, and can choose the wrong order."], "caution": "Some of these results are doubtful; see the notes after them.", "structure": {"cell": {"a": 3.756, "c": 43.32}, "sites": [["Sr", "4e", 0, 0, 0.1505], ["Ca", "2a", 0, 0, 0], ["Ca", "4e", 0, 0, 0.0735], ["Bi", "4e", 0, 0, 0.2853], ["Cu", "4e", 0, 0, 0.3915], ["Cu", "4e", 0, 0, 0.4633], ["O", "4e", 0, 0, 0.2131], ["O", "4e", 0, 0, 0.3322], ["O", "8g", 0, 0.5, 0.0364], ["O", "8g", 0, 0.5, 0.1091]], "relaxed_in": "r²SCAN+rVV10", "before_relaxation": {"source": "a calculated one from the Materials Project", "space_group": "I4/mmm", "cell": {"a": 3.815, "c": 44.347}, "sites": [["Sr", "4e", 0, 0, 0.1512], ["Ca", "2a", 0, 0, 0], ["Ca", "4e", 0, 0, 0.0742], ["Bi", "4e", 0, 0, 0.2834], ["Cu", "4e", 0, 0, 0.391], ["Cu", "4e", 0, 0, 0.4629], ["O", "4e", 0, 0, 0.2171], ["O", "4e", 0, 0, 0.3299], ["O", "8g", 0, 0.5, 0.0368], ["O", "8g", 0, 0.5, 0.1104]]}}, "values": {"formation_energy_eV_per_atom": -1.938, "energy_above_hull_meV_per_atom": 64, "cohesive_energy_eV_per_atom": 4.82, "band_gap_eV": 0.0, "states_at_fermi_level_per_eV_per_atom": 0.11, "unenhanced_sommerfeld_coefficient_mJ_per_K2_per_mol_of_atoms": 0.26, "density_g_per_cm3": 6.3, "volume_Å3_per_atom": 13.29, "magnetic_order": "antiferromagnetic", "kind_of_order_is_decided_in_this_method": true, "net_moment_μB_per_formula_unit": 0.0, "formation_energy_with_spin_orbit_eV_per_atom": -1.912, "band_gap_with_spin_orbit_eV": 0.0, "states_at_fermi_level_with_spin_orbit_per_eV_per_atom": 0.11, "dimensions_of_bonding": 2, "is_polar": false, "nearest_neighbours_Å": {"Cu–O": 1.88, "Bi–O": 2.03, "Ca–O": 2.43, "Sr–O": 2.6}, "neighbours": {"Sr": "9 O (4 at 2.60, 1 at 2.71 and 4 at 2.76 Å)", "Ca1 and Ca2": "8 O at 2.43 to 2.47 Å [CaO₈ cube]", "Bi": "6 O (1 at 2.03, 4 at 2.66 and 1 at 3.13 Å)", "Cu1": "5 O (4 at 1.88 and 1 at 2.57 Å) [CuO₄ square]", "Cu2": "4 O at 1.88 Å [CuO₄ square]", "O1": "5 Bi (4 at 2.66 and 1 at 3.13 Å) and 1 Sr at 2.71 Å", "O2": "1 Bi at 2.03 Å, 1 Cu at 2.57 Å and 4 Sr at 2.76 Å", "O3": "2 Cu at 1.88 Å (179° apart) and 4 Ca (2 at 2.45 and 2 at 2.47 Å)", "O4": "2 Cu at 1.88 Å (178° apart), 2 Ca at 2.43 Å and 2 Sr at 2.60 Å"}, "shortest_distances_of_other_pairs_Å": {"Ca–Cu": 3.06, "Cu–Cu": 3.11, "Ca–Ca": 3.18, "Sr–Cu": 3.22, "Sr–Ca": 3.34, "Sr–Sr": 3.76, "Bi–Bi": 3.76, "Sr–Bi": 3.84}, "lowest_mixture_of_other_formulas": [{"formula": "SrBi2O4", "space_group": "C2/m", "share_of_atoms": 0.304, "formation_energy_eV_per_atom": -1.904, "structure_is_from": "the Materials Project"}, {"formula": "Ca2CuO3", "space_group": "Immm", "share_of_atoms": 0.287, "formation_energy_eV_per_atom": -2.473, "structure_is_from": "the Materials Project"}, {"formula": "CaCu3O4", "space_group": "Pm-3n", "share_of_atoms": 0.278, "formation_energy_eV_per_atom": -1.45, "structure_is_from": "the Materials Project"}, {"formula": "Sr2CuO3", "space_group": "Immm", "share_of_atoms": 0.13, "formation_energy_eV_per_atom": -2.376, "structure_is_from": "the Materials Project"}], "energy_above_that_mixture_meV_per_atom": 64}, "notes_on_the_results": {"notes": ["DFT reaches this structure both by itself and after a learned potential has taken the relaxation's first steps. Its relaxation looked for no distortion of lower symmetry, except any that an order of spins or orbitals brings. A separate calculation of its harmonic phonons, in the same method, gave an imaginary mode. That may mean that the crystal would distort at 0 K, but in a metal or a magnet it can also be only an error of that calculation. These values are for the structure as given.", "Through its 9 O, Sr shares faces with 4 Sr, 1 Ca and 4 Cu, edges with 4 Bi, and corners with 4 Sr, 4 Ca and 1 Bi. Through its 8 O, Ca1 shares faces with 2 Ca, edges with 4 Ca and 8 Cu, and corners with 8 Ca. Through its 8 O, Ca2 shares faces with 1 Sr and 1 Ca, edges with 4 Ca and 8 Cu, and corners with 4 Sr and 4 Ca. Through its 6 O, Bi shares edges with 4 Sr and 8 Bi, and corners with 1 Sr, 4 Bi (Bi–O–Bi 177°) and 1 Cu. Through its 5 O, Cu1 shares faces with 4 Sr, edges with 4 Ca, and corners with 1 Bi and 4 Cu (Cu–O–Cu 178°). Through its 4 O, Cu2 shares edges with 8 Ca, and corners with 4 Cu (Cu–O–Cu 179°).", "The strongest bonds, judged by their lengths, form layers, and the shortest contact between those is Bi–O at 3.13 Å.", "The formation energy is relative to fcc Sr (ferromagnetic in r²SCAN+rVV10, unlike the real metal; the moments lower that metal by about 8 meV per Sr atom), fcc Ca, rhombohedral Bi, fcc Cu and O₂ molecules.", "The relaxed crystal is itself among the listed phases, one from the Materials Project, and the Materials Project or the COD lists a sample in its space group."]}, "run_times": {"relaxation_and_ground_state": ["The learned potential PET-MAD, first guess at the structure, which DFT may not use (23 atoms): 10 s on 4 vCPUs (Intel Xeon).", "r²SCAN+rVV10 single point, 5 runs (23 atoms): from 12 s (81 k-points, light settings) to 25 s (49 k-points, spin-polarised) on 4 vCPUs, summing to 1.7 min.", "r²SCAN+rVV10 single point, 20 runs (light settings): from 10 s (23 atoms, 81 k-points, spin-polarised) to 50 s (46 atoms, 100 k-points, spin-polarised) on 16 vCPUs, summing to 7.6 min.", "r²SCAN+rVV10 relaxation, 10 runs: from 16 s (23 atoms, 49 k-points, spin-polarised, 6 steps) to 3.3 min (46 atoms, 160 k-points, spin-polarised, 3 steps) on 16 vCPUs, summing to 8.8 min.", "r²SCAN+rVV10 relaxation, 2 runs (46 atoms, spin-polarised): 42 min (160 k-points, 8 steps) and 59 min (77 k-points, 10 steps) on 32 vCPUs (AMD EPYC).", "r²SCAN+rVV10 single point (46 atoms, 160 k-points, spin-polarised): 25 min on 32 vCPUs (AMD EPYC).", "r²SCAN+rVV10 single point with band energies (46 atoms, 160 k-points, bands at 87 k-points, spin-polarised): 8.9 min on 16 vCPUs (Intel Xeon).", "r²SCAN+rVV10 single point with density of states (46 atoms, 42 k-points, 336-point k-mesh for the density of states, spin-polarised): 2.6 min on 16 vCPUs (AMD EPYC).", "r²SCAN+rVV10+SOC single point with density of states (46 atoms, 42 k-points, 336-point k-mesh for the density of states): 7.4 min on 16 vCPUs (Intel Xeon).", "Together these used 77 vCPU-hours."]}}